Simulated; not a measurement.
{"formula": "NaZn(CO3)(OH)", "space_group": "Pc", "property": "Seebeck coefficient against doping and temperature", "of": {"carriers": "electrons"}, "method": {"name": "Boltzmann equation at a constant relaxation time, on HSE06's bands with spin–orbit coupling, as our own script fitted them to its levels and r²SCAN's", "program": "The DFT code and BoltzTraP2 26.3.1", "known_error": "In our only tests with gaps over 1 eV in r²SCAN, on three oxides and TiCoSb, whose gaps reach 2.2 eV, it fell short of all 14 measured coefficients, typically by a third. Our checks add no k-points between the lines that a note describes, so a value can occasionally be off by several times what they show, above all where many bands cross near an edge, as in a supercell."}, "notes": ["Each mass is that of one parabolic band with as many electrons and the same conductivity or Seebeck coefficient.", "The values without an axis are for grains of all orientations side by side. In so low a symmetry the axes are the conductivity's principal ones, which are found anew at each doping and temperature.", "While one sign of carrier conducts, the coefficient depends on how the relaxation time changes with energy, and not on its length. The second set of values has scattering in proportion to the density of states, which in doped crystals missed measurements by more, nearly always falling short, and sometimes had the wrong sign.", "The highest power factor is sought among the dopings of 10¹⁷ to 10²¹ per cm³ that give the coefficient the carriers' own sign, and leave the Fermi level within 0.5 eV of the gap.", "Doping only moves the Fermi level in the static crystal's bands, which is crude at 10²¹ per cm³. Phonon drag and polarons are left out, and whether the crystal can be so doped or so heated isn't calculated.", "The remaining notes are on the crystal's structure and ground state.", "The gap in r²SCAN is typically 20 to 30% too narrow, by our tests."], "caution": "Some of these results are doubtful; see the notes after them.", "structure": {"cell": {"a": 3.36, "b": 5.452, "c": 9.245, "beta": 98.29}, "sites": [["Na", "2a", 0, 0.1647, 0], ["Zn", "2a", 0.4215, 0.3421, 0.3855], ["H", "2a", 0.8173, 0.0871, 0.2593], ["C", "2a", 0.4619, 0.2862, 0.6756], ["O", "2a", 0.3901, 0.4725, 0.5891], ["O", "2a", 0.4553, 0.313, 0.8143], ["O", "2a", 0.5397, 0.0774, 0.6235], ["O", "2a", 0.907, 0.1859, 0.3466]], "relaxed_in": "r²SCAN", "starting_structure": "a calculated one from the Open Quantum Materials Database"}, "values": {"net_doping_per_cm3": [1e+18, 1e+19, 1e+20, 1e+21], "seebeck_coefficient_microvolt_per_K": {"300 K": [-411, -220, -72, null], "600 K": [-501, -305, -129, null], "900 K": [-554, -358, -172, null]}, "seebeck_coefficient_with_scattering_by_density_of_states_microvolt_per_K": {"300 K": [-366, -179, -48, null], "600 K": [-455, -260, -93, null], "900 K": [-506, -310, -130, null]}, "seebeck_coefficient_by_axis_microvolt_per_K": {"best conducting": {"300 K": [-411, -220, -72, null], "600 K": [-501, -306, -130, null], "900 K": [-555, -358, -172, null]}, "second": {"300 K": [-411, -220, -72, null], "600 K": [-501, -305, -129, null], "900 K": [-554, -358, -172, null]}, "third": {"300 K": [-411, -220, -72, null], "600 K": [-501, -305, -129, null], "900 K": [-554, -357, -172, null]}}, "conductivity_over_relaxation_time_1e18_per_ohm_m_s": {"300 K": [0.053, 0.53, 5.1, null], "600 K": [0.052, 0.52, 5.0, null], "900 K": [0.05, 0.5, 4.9, null]}, "conductivity_over_relaxation_time_by_axis_1e18_per_ohm_m_s": {"best conducting": {"300 K": [0.058, 0.58, 5.6, null], "600 K": [0.057, 0.57, 5.6, null], "900 K": [0.056, 0.56, 5.4, null]}, "second": {"300 K": [0.052, 0.52, 5.0, null], "600 K": [0.051, 0.51, 5.0, null], "900 K": [0.05, 0.5, 4.9, null]}, "third": {"300 K": [0.048, 0.48, 4.7, null], "600 K": [0.047, 0.47, 4.6, null], "900 K": [0.046, 0.46, 4.5, null]}}, "fermi_level_above_the_conduction_band_bottom_eV": {"300 K": [-0.06, 0.01, 0.14, null], "600 K": [-0.17, -0.05, 0.13, null], "900 K": [-0.31, -0.12, 0.1, null]}, "conductivity_mass_in_electron_masses": {"300 K": [0.53, 0.54, 0.55, null], "600 K": [0.55, 0.55, 0.56, null], "900 K": [0.56, 0.56, 0.57, null]}, "seebeck_mass_in_electron_masses": {"300 K": [0.53, 0.53, 0.53, null], "600 K": [0.53, 0.53, 0.54, null], "900 K": [0.54, 0.54, 0.54, null]}, "highest_power_factor_over_relaxation_time_1e10_W_per_m_K2_s": {"300 K": 3.0, "600 K": 8.4, "900 K": 15}, "doping_at_that_power_factor_per_cm3": {"300 K": 3e+19, "600 K": 1e+20, "900 K": 2e+20}, "seebeck_coefficient_at_that_power_factor_microvolt_per_K": {"300 K": -131, "600 K": -132, "900 K": -135}, "gap_of_these_bands_eV": 5.61}, "ground_state": {"method": "r²SCAN", "program": "dft", "energy_above_hull_meV_per_atom": 0, "magnetic_order": "none"}, "notes_on_the_results": {"notes": ["The bands are r²SCAN's, corrected by a fit to HSE06's own levels at 43 k-points. Near the edges the fit misses a point that is left out of it by about 1 meV, on average.", "The bands have a gap of 5.61 eV, against a gap of 4.26 eV in r²SCAN with spin–orbit coupling.", "Within 0.3 eV of their bottom, the conduction bands have minima at Γ (one valley).", "The sums count the calculated bands' states within 1.2 eV of the band edges, with BoltzTraP2's limit on the Fermi function's argument (fd._FD_XMAX) set to 60. For the second set, our script finds the mean squared velocity at each energy in bins of 0.005 meV, on up to eight randomly shifted k-meshes.", "BoltzTraP2 interpolated the bands from 1,629 k-points that symmetry leaves distinct, and misses further points near the edges by about 1 meV. The crystal's lattice planes lie up to 9.1 Å apart, so each k-point near a band edge was put on a line of 16 across the zone, at right angles to those planes. As a check, the sums were repeated with lines of half as many, and with a Fourier series that is smoother from one line to the next, each time with other random shifts. That changes the given tables of Seebeck coefficients and conductivities by 1% or less, with a coefficient's size taken as at least 86 μV/K and at most 500.", "A null Seebeck coefficient at one doping is where the Fermi level would lie over 0.5 eV beyond the gap, which wasn't calculated."]}, "run_times": {"this_property": ["r²SCAN+SOC single point with band energies, 6 runs (16 atoms, 60 k-points): from 11 s (bands at 12 k-points) to 25 s (bands at 85 k-points) on 16 vCPUs (AMD EPYC), summing to 1.9 min.", "Gaussian-process model of a hybrid's correction to the bands, 3 runs: 2 to 3 s each on 4 vCPUs (AMD EPYC), summing to 7 s.", "HSE06+SOC single point with band energies, 2 runs (16 atoms, 30 k-points, light settings): 1.7 min (bands at 13 k-points) and 2.4 min (bands at 18 k-points) on 16 vCPUs (AMD EPYC).", "r²SCAN+SOC single point with band energies, 10 runs (16 atoms, 60 k-points, bands at 137 k-points): 35 s to 5.8 min each on 16 vCPUs (Intel Xeon), summing to 18 min.", "BoltzTraP2, band interpolation and Boltzmann transport, 3 runs (16 atoms, 16 bands): from 50 s (822 irreducible k-points) to 66 s (1,629 irreducible k-points) on 4 vCPUs (AMD EPYC), summing to 2.9 min.", "BoltzTraP2, band interpolation and search for valleys (16 atoms, 16 bands, 265 irreducible k-points): 4 s on 4 vCPUs (AMD EPYC).", "Together these used 6.6 vCPU-hours."]}}